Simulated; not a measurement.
{"formula": "AgCrOF4", "space_group": "P-1", "property": "electric field gradients and quadrupole couplings", "method": {"name": "r²SCAN+U (U = 1 eV on Cr)", "program": "dft", "known_error": "In our tests on 74 crystals, none a known magnet or with a U, 83 quadrupole couplings lay typically 10% from the measured ones, but small ones can be far off, and in four salts with nearly degenerate d orbitals Fe's Mössbauer splittings were mostly 1.6 to 3 times too large."}, "notes": ["The gradients are those of the magnetic state, whose order, uneven filling of the orbitals or slight distortion can give a site a gradient or an asymmetry that the structure's symmetry forbids.", "The remaining notes are on the crystal's structure and ground state.", "r²SCAN+U can choose the wrong magnetic order, or give one to a crystal that really has none."], "caution": "Some of these results are doubtful; see the notes after them.", "values": {"sites": null}, "structure": {"cell": {"a": 3.562, "b": 5.16, "c": 5.405, "alpha": 78.73, "beta": 76.14, "gamma": 69.4}, "sites": [["Ag", "1a", 0, 0, 0], ["Cr", "1h", 0.5, 0.5, 0.5], ["O", "1g", 0, 0.5, 0.5], ["F", "2i", 0.2801, 0.8305, 0.6534], ["F", "2i", 0.5177, 0.7135, 0.1706]], "relaxed_in": "r²SCAN+U (U = 1 eV on Cr)", "starting_structure": "a calculated one, made by putting other elements into a structure from the Materials Project or the Crystallography Open Database and relaxing it with the learned potential PET-OMat"}, "ground_state": {"method": "r²SCAN+U", "program": "dft", "energy_above_hull_meV_per_atom": 131, "magnetic_order": "ferrimagnetic"}, "notes_on_the_results": {"notes": ["The gradients are for atoms at rest. Vzz is the tensor's principal value of largest size, in 10²¹ V/m², and η its asymmetry. C_Q is the size of eQVzz/h, for ¹⁷O, which has spin 5/2 and Q = −25.6 mb (Stone, IAEA, INDC(NDS)-0833, 2021). A site's number counts its element's sites in the structure's order. None is given as a value, since a gradient at O didn't settle.", "The gradient at O didn't settle, since its Vzz of about +0.26 changes by 0.08 on a coarser mesh of k-points.", "Vzz at other sites: Ag −12.8, Cr −5.96, F1 +15.2, F2 +10.8.", "At another element's site that isn't called unsure, a coarser mesh of k-points may change the gradient by up to a quarter, or by 0.04 × 10²¹ V/m² where it is small.", "The remaining notes are on the crystal's structure and ground state.", "The electrons with a U may settle in several states, and this is the lowest that a search found in this cell.", "The crystal comes out as a metal with its U, which suits insulators: a U favours moments, and an order of charges or orbitals that would open a gap can be missed."]}, "run_times": {"this_property": ["r²SCAN+U single point with electric field gradients, 2 runs (7 atoms, spin-polarised): 1.8 min (2,340 k-points) and 3.5 min (4,784 k-points) on 16 vCPUs (AMD EPYC)."]}}